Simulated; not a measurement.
{"formula": "Na5VO4F2", "space_group": "Amm2", "property": "effective masses", "method": {"name": "r²SCAN without spin–orbit coupling or phonons, as the bare bands' conductivity masses, averaged over each edge's carriers at 300 K", "program": "The DFT code and BoltzTraP2 26.3.1"}, "notes": ["A carrier's mass is the harmonic mean over directions.", "The distance to the next band is the least at one k-point, among the states within 0.1 eV of the edge.", "Values are capped at 50 mₑ. A heavier mass is only rough, and the interpolation's noise can make it far too light.", "Coordinates of k are in the reciprocal axes of the conventional cell.", "The remaining notes are on the crystal's structure and ground state.", "In a chromate or an alkali metal's vanadate, the gap in r²SCAN can be too wide, as four were by 15 to 23% in our tests."], "caution": "Some of these results are doubtful; see the notes after them.", "structure": {"cell": {"a": 6.581, "b": 9.072, "c": 5.454}, "sites": [["Na", "2a", 0, 0, 0], ["Na", "8f", 0.2538, 0.1882, 0.498], ["V", "2b", 0.5, 0, 0.0177], ["O", "4c", 0.2904, 0, 0.2047], ["O", "4e", 0.5, 0.1528, 0.8313], ["F", "4d", 0, 0.1963, 0.7677]], "relaxed_in": "r²SCAN", "starting_structure": "a calculated one from the Alexandria database"}, "values": {"electron_mass_mₑ": 5.2, "electron_masses_by_direction_mₑ": {"along c": 3.4, "along b": 4.5, "along a": 18}, "electron_density_of_states_mass_mₑ": 8.3, "effective_density_of_conduction_states_at_300_K_per_cm3": 6e+20, "conduction_bottom_at": "zone-boundary point k = (0.5, 1, 0)", "distance_to_the_next_conduction_band_eV": 0.0, "hole_mass_mₑ": 4.0, "hole_masses_by_direction_mₑ": {"along b": 1.6, "along c": 8.9, "along a": "over 50"}, "hole_density_of_states_mass_mₑ": 7.1, "effective_density_of_valence_states_at_300_K_per_cm3": 4.7e+20, "valence_top_at": "zone-boundary point k = (0.5, 1, 0)", "distance_to_the_next_valence_band_eV": 0.09}, "ground_state": {"method": "r²SCAN", "program": "dft", "energy_above_hull_meV_per_atom": 25, "magnetic_order": "none"}, "notes_on_the_results": {"notes": ["Holes, whose edge lies at the zone-boundary point k = (0.5, 1, 0): 1.59 mₑ along b, 8.89 along c and 220 along a, with a harmonic mean of 4.03. Their density-of-states mass, with all bands and valleys, is 7.07 mₑ. At the edge's own wavevector, the next band lies 0.20 eV lower. Among the states within 0.1 eV of the edge, that vertical distance falls to about 0.09 eV."], "on_the_method": {"known_error": "We have no test on bands as narrow as its electrons' and holes', whose masses depend strongly on the functional, and whose real carriers often hop as small polarons."}}, "run_times": {"this_property": ["r²SCAN single point with band energies (12 atoms, 60 k-points, bands at 69 k-points): 21 s on 4 vCPUs (Intel Xeon).", "r²SCAN single point with band energies, 4 runs (12 atoms, 60 k-points): from 6 s (bands at 197 k-points) to 40 s (bands at 320 k-points) on 16 vCPUs, summing to 81 s.", "BoltzTraP2, band interpolation and Boltzmann transport (12 atoms, 5 bands, 490 irreducible k-points): 5 s on 4 vCPUs (AMD EPYC).", "Together these used 23 vCPU-minutes."]}}